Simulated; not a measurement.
{"material": "amorphous TiO₂", "defect": "interstitial Al", "method": "These results are calculated by density functional theory, in the hybrid HSE06 unless a key names another functional. The film is modelled by 6 periodic cells, with no surface, which were chosen from 8 for a low energy and a wide gap. First the learned potential PET-MAD-S 1.6 quenched them from the melt at about 50 K/ps, with springs to keep hot anions from pairing. r²SCAN then aged each by keeping whichever of over 100 local disturbances lowered it, and r²SCAN+rVV10 relaxed it to zero stress. Plain r²SCAN then relaxed its atoms once more. Each site is a random hollow of a cell. The film only relaxes about the defect, and isn't melted or annealed with it, so an impurity that was there during growth may be bonded otherwise. The search can move the defect by a bond or more, and to another place at each charge. Our plane-wave PAW DFT code relaxed each charge at fixed volume and spin, first in r²SCAN (500 eV) from distorted starts and from the neighbouring charges' structures, and then in HSE06 (450 eV) from the best of those, at Γ. Spin–orbit coupling and zero-point motion are left out. Charged cells have Kumagai and Oba's correction, and vertical levels that of Gake et al., both in our own code, with the film's dielectric constants from perturbation theory in r²SCAN, at Γ in one to three of its cells.", "known_error": "In our tests, mostly on vacancies, H and main-group guests in oxides and nitrides, a site's thermodynamic level in HSE06 moved by 0.05 eV in VASP at the same structures (root mean square), by 0.2 in a cell four times as large, and by 0.2 with 60% more starts, which moved a mean of six sites by 0.1. Most hardly moved, and a few by 1 eV or more. Those starts moved HSE06's vertical levels by 0.4 eV, and formation energies in both HSE06 and r²SCAN by 0.2, apart from two sites in Si₃N₄. Where we compared them, HSE06's gaps of such cells lay from about 1.5 eV under measured ones (SiO₂ and AlN) to about 1 over (Nb₂O₅), so whether a level near an edge is in a real film's gap isn't settled.", "check_against_measurements": "In HSE06, eleven vertical levels in amorphous oxides were 0.9 eV from measured absorption, photoemission and detrapping energies (root mean square), which misses our bar of 0.6, though an absorption also has the attraction that these leave out. The error in a change was 1.2 eV, against 2.1 for predicting none. HSE06's thermodynamic levels in two silicate glasses failed against redox potentials in melts: under 80% of pairs were in order, and changes were worse than predicting none. A melt compensates each charge and these cells don't, and the errors follow the defect's charge, by about 1 eV for each unit.", "warnings": [], "definitions": "A level is the Fermi level at which two relaxed charges are equal in energy, whatever barrier lies between them. A vertical level keeps the atoms of its first charge, and has no attraction between electron and hole. Each method's edges are its own highest filled and lowest empty levels of the same cell with nothing added. They can be tail states, and they and the film's own traps can lie on the miscoordinated atoms that a fast quench leaves. U is the level at which a charge gains an electron less that at which it loses one. It is given only at sites where every carrier is on or beside the defect, and the spin on the Al changes in both steps with no bond between anions made or broken, so its mean needn't be the difference of the mean levels. A carrier counts as spread if under about half of it lies in a sphere of 15 atoms' volume. So small a cell can't hold a shallow, hydrogen-like state. A state with no unpaired electron is spin-restricted. Each method has its own state of each charge, which is the lowest that it found, except that one with a spread carrier has to be 0.7 eV lower to count, and one with a carrier trapped elsewhere 0.5 eV. Charges that weren't tried can be lower, as the film itself can trap further carriers. A bond is any contact within 0.45 Å of the covalent radii's sum that no third atom bridges at over 80°. Formation energies have the Fermi level at the method's own valence edge, and exchange atoms with fcc Al. They leave out what the glass itself gained, where undoing the defect shows a gain. If the Al held all the change, its formal valence would be the charge.", "charges_tried": ["+3", "+2", "+1"], "sites": 6, "levels": [{"charges": "+3/+2", "above_valence_edge_in_hse06_ev": {"mean": 3.36, "standard_deviation": 0.12, "sites": 6}, "below_conduction_edge_in_hse06_ev": {"mean": 0.88, "standard_deviation": 0.1, "sites": 6}, "above_valence_edge_by_site_in_hse06_ev": [3.35, 3.52, 3.4, 3.41, 3.34, 3.14], "above_valence_edge_in_r2scan_ev": {"mean": 2.75, "standard_deviation": 0.13, "sites": 6}, "notes_on_hse06": ["At all 6 sites a carrier lies mainly on the film's atoms beyond the defect's first neighbours at charge +2, in a trap that the film has anyway or that the defect made."]}, {"charges": "+2/+1", "above_valence_edge_in_hse06_ev": {"mean": 3.54, "standard_deviation": 0.02, "sites": 6}, "below_conduction_edge_in_hse06_ev": {"mean": 0.7, "standard_deviation": 0.05, "sites": 6}, "above_valence_edge_by_site_in_hse06_ev": [3.55, 3.56, 3.51, 3.53, 3.57, 3.56], "above_valence_edge_in_r2scan_ev": {"mean": 2.84, "standard_deviation": 0.07, "sites": 6}, "notes_on_hse06": ["At all 6 sites a carrier lies mainly on the film's atoms beyond the defect's first neighbours at charge +2 and +1, in a trap that the film has anyway or that the defect made."]}], "states_in_hse06": [{"charge": "+3", "sites_where_it_is_the_lowest_of_the_charges_tried_somewhere_in_the_gap": 6, "sites_by_unpaired_electrons": {"0": 6}, "bonds_of_the_added_Al": {"O": {"mean_number": 5.2, "mean_length_angstrom": 1.88}}, "formation_energy_in_r2scan_ev": {"mean": -10.41, "standard_deviation": 0.33, "sites": 6}}, {"charge": "+2", "sites_by_where_its_carriers_lie": {"some trapped elsewhere in the film": 6}, "sites_where_it_is_the_lowest_of_the_charges_tried_somewhere_in_the_gap": 6, "sites_by_unpaired_electrons": {"1": 6}, "sites_by_element_with_most_spin": {"Ti": 6}, "spin_on_the_added_Al_where_the_state_has_unpaired_electrons": {"mean": 0.0, "standard_deviation": 0.0, "sites": 6}, "bonds_of_the_added_Al": {"O": {"mean_number": 5.0, "mean_length_angstrom": 1.86}}, "formation_energy_in_r2scan_ev": {"mean": -7.66, "standard_deviation": 0.3, "sites": 6}}, {"charge": "+1", "sites_by_where_its_carriers_lie": {"some trapped elsewhere in the film": 6}, "sites_where_it_is_the_lowest_of_the_charges_tried_somewhere_in_the_gap": 6, "sites_by_unpaired_electrons": {"2": 6}, "sites_by_element_with_most_spin": {"Ti": 6}, "spin_on_the_added_Al_where_the_state_has_unpaired_electrons": {"mean": 0.0, "standard_deviation": 0.0, "sites": 6}, "bonds_of_the_added_Al": {"O": {"mean_number": 5.0, "mean_length_angstrom": 1.86}}, "formation_energy_in_r2scan_ev": {"mean": -4.81, "standard_deviation": 0.29, "sites": 6}}], "film": {"cells": 6, "atoms_in_a_cell": {"O": 72, "Ti": 36}, "atoms_of_all_its_cells_by_number_of_bonds_in_r2scan": {"O": {"2": 92, "3": 292, "4": 48}, "Ti": {"4": 3, "5": 57, "6": 137, "7": 19}}, "density_in_r2scan_rvv10_g_per_cm3": 3.85, "static_dielectric_constant_in_r2scan": 33.0, "electronic_dielectric_constant_in_r2scan": 5.6, "gap_in_hse06_ev": 4.24, "gap_in_r2scan_ev": 2.98, "cells_found_to_trap_one_hole_stably_with_nothing_added_in_hse06": "6 of 6", "level_of_that_hole_above_valence_edge_in_hse06_ev": {"mean": 1.12, "standard_deviation": 0.08, "sites": 6}, "cells_found_to_trap_one_electron_stably_with_nothing_added_in_hse06": "6 of 6", "level_of_that_electron_above_valence_edge_in_hse06_ev": {"mean": 3.54, "standard_deviation": 0.08, "sites": 6}}, "run_times": ["a batch of r²SCAN relaxations in our DFT code, 83 runs (108 to 109 atoms): 12 to 1,068 s each on 16 vCPUs (AMD EPYC, Intel Xeon).", "a batch of HSE06 relaxations in our DFT code, 31 runs (108 to 109 atoms): 41 to 692 s each on 16 vCPUs (AMD EPYC)."]}